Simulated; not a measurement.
{"formula": "BaPb2BrF5", "space_group": "P4/nmm", "property": "spin–orbit splittings at the band edges", "method": {"name": "r²SCAN with spin–orbit coupling", "program": "dft", "known_error": "In our tests on 11 semiconductors with no atom heavier than tellurium, r²SCAN's split-off energies were typically 5% under the measured ones (in Carrier and Wei, arXiv:cond-mat/0403409), while its gaps are usually too narrow, and its spin splittings have had only one test against measurement (Sakano et al., arXiv:1205.3005)."}, "notes": ["The bands, and so the gap, were made self-consistent with spin–orbit coupling, with no atom moved.", "The crystal has an inversion, which with time reversal keeps every level twofold, so no band's spins are split.", "The remaining notes are on the crystal's structure and ground state.", "Without spin–orbit coupling, the gap in r²SCAN of a halide of Tl or Pb is typically about 10% too narrow.", "With spin–orbit coupling a gap in r²SCAN is usually too narrow, so it needn't be nearer the real one than the gap without."], "structure": {"origin_choice": 2, "cell": {"a": 5.954, "c": 9.731}, "sites": [["Ba", "2a", 0.75, 0.25, 0], ["Pb", "2c", 0.25, 0.25, 0.2752], ["Pb", "2c", 0.25, 0.25, 0.6795], ["Br", "2b", 0.75, 0.25, 0.5], ["F", "2c", 0.25, 0.25, 0.0387], ["F", "8j", 0.0156, 0.0156, 0.8137]], "relaxed_in": "r²SCAN", "starting_structure": "a calculated one from the Materials Project"}, "values": {"r²SCAN_gap_without_the_coupling_eV": 3.81, "r²SCAN_gap_with_the_coupling_eV": 3.46, "valence_top_at": "A", "conduction_bottom_at": "Γ", "valence_spin_splitting_meV": 0, "valence_spin_splitting_coefficient_α_eV_Å": 0, "conduction_spin_splitting_meV": 0, "conduction_spin_splitting_coefficient_α_eV_Å": 0}, "ground_state": {"method": "r²SCAN", "program": "dft", "energy_above_hull_meV_per_atom": 0, "magnetic_order": "none"}, "notes_on_the_results": {"notes": ["Without the coupling, neither edge is a threefold level that lies clear of the other bands, so no split-off energy is given."]}, "run_times": {"this_property": ["r²SCAN+SOC single point with band energies (18 atoms, 36 k-points, with a search for the band edges over many further k-points): 18 s on 16 vCPUs (AMD EPYC)."]}}